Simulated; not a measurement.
{"formula": "V5O9", "space_group": "P-1", "property": "relaxed structure and ground state", "method": {"name": "HSEsol", "program": "dft", "in_general": "The crystal is relaxed with density functional theory in a plane-wave PAW code, using HSEsol, a hybrid of PBEsol with a quarter of exact exchange at short range, with spin. DFT starts from a learned potential's guess (PET-MAD or PET-OMat) where that lies near the starting structure, and from the starting structure too where the guess goes far. A few collinear magnetic orders are tried wherever a moment survives, and the relaxation keeps the starting symmetry unless such an order lowers it. All this is at 0 K, for perfectly ordered crystals, without zero-point energy, spin–orbit coupling, a Hubbard U or long-range dispersion forces. Here r²SCAN relaxes each crystal first and searches its magnetic orders. HSEsol then relaxes it again on a coarser k-mesh, and its energy is corrected to the usual mesh by the change that r²SCAN shows between the two. In HSE06, where we tested it, that leaves an error of about 2 meV per atom in an insulator, and up to 20 in a metal. Where both functionals give a crystal no moments and a gap of over 0.15 eV, and r²SCAN shows that the coarser mesh displaces its structure, that is corrected in the same way.", "caveats": ["HSEsol keeps HSE06's screening length, which HSE06's authors chose partly by its agreement with 13 solids' measured band gaps, and this crystal may have been among them."]}, "caution": "Some of these results are doubtful; see the notes after them.", "structure": {"cell": {"a": 5.452, "b": 6.872, "c": 8.336, "alpha": 70.77, "beta": 74.75, "gamma": 72.05}, "sites": [["V", "1a", 0, 0, 0], ["V", "1c", 0, 0.5, 0], ["V", "2i", 0.2635, 0.1838, 0.577], ["V", "2i", 0.2786, 0.677, 0.5857], ["V", "2i", 0.3659, 0.6625, 0.1926], ["V", "2i", 0.3612, 0.1409, 0.2155], ["O", "2i", 0.031, 0.6902, 0.7549], ["O", "2i", 0.0608, 0.7018, 0.4231], ["O", "2i", 0.098, 0.6883, 0.0833], ["O", "2i", 0.2578, 0.9549, 0.1434], ["O", "2i", 0.2801, 0.9981, 0.7941], ["O", "2i", 0.3144, 0.9619, 0.4666], ["O", "2i", 0.3726, 0.3455, 0.9779], ["O", "2i", 0.409, 0.3507, 0.328], ["O", "2i", 0.4191, 0.3685, 0.6328]], "relaxed_in": "HSEsol", "starting_structure": "a measured one from the Crystallography Open Database", "before_relaxation": {"space_group": "P-1", "cell": {"a": 5.472, "b": 7.002, "c": 8.352, "alpha": 69.5, "beta": 75.09, "gamma": 71.01}, "sites": [["V", "1a", 0, 0, 0], ["V", "1c", 0, 0.5, 0], ["V", "2i", 0.2776, 0.1763, 0.5753], ["V", "2i", 0.2829, 0.6731, 0.5795], ["V", "2i", 0.3466, 0.6634, 0.203], ["V", "2i", 0.35, 0.1549, 0.208], ["O", "2i", 0.0272, 0.6879, 0.7593], ["O", "2i", 0.063, 0.7005, 0.4184], ["O", "2i", 0.085, 0.6939, 0.0793], ["O", "2i", 0.2566, 0.9657, 0.1373], ["O", "2i", 0.2822, 0.9892, 0.8004], ["O", "2i", 0.3109, 0.9667, 0.4596], ["O", "2i", 0.3743, 0.3509, 0.977], ["O", "2i", 0.4056, 0.3499, 0.3226], ["O", "2i", 0.4173, 0.3655, 0.6333]]}}, "values": {"volume_Å3_per_atom": 9.86, "density_g_per_cm3": 4.8, "formation_energy_eV_per_atom": -2.706, "band_gap_eV": 1.24, "least_direct_gap_eV": 1.37, "magnetic_order": "ferromagnetic", "net_spin_moment_μB_per_formula_unit": 7.0, "largest_atomic_spin_moment_μB": 1.49}, "measured": ["Measured at an unlisted temperature: a = 5.472 Å, b = 7.002 Å, c = 8.352 Å, α = 69.50°, β = 75.09° and γ = 71.01° (Journal of Solid State Chemistry, 1991; COD 1008536). The relaxed volume is 1.3% smaller. In the measured cell, the relaxed fractional coordinates put every atom within 0.12 Å of its measured place."], "notes_on_the_results": {"notes": ["Relaxed V₅O₉: space group P-1, 28 atoms in the primitive cell, 9.86 Å³ per atom, 4.80 g/cm³", "Neighbours: V1, V2 and V6 have 6 O at 1.85 to 2.09 Å [VO₆ octahedron, uneven bonds, angles 78 to 102°]. V3 and V5 have 6 O at 1.70 to 2.22 Å [VO₆ octahedron, uneven bonds, angles 73 to 109°]. V4 has 6 O (1 at 1.68 and 5 at 1.93 to 2.15 Å) [VO₆ octahedron, uneven bonds, angles 75 to 108°]. O1 has 3 V (1 at 1.68, 1 at 2.03 and 1 at 2.09 Å). O2 has 3 V (1 at 1.70, 1 at 1.96 and 1 at 2.22 Å, the nearest two 130° apart). O3, O4 and O5 have 3 V at 1.84 to 1.98 Å. O6, O8 and O9 have 4 V at 1.93 to 2.19 Å. O7 has 3 V (1 at 1.73, 1 at 1.97 and 1 at 2.01 Å). The shortest V–V distance is 2.80 Å.", "Formation energy: −2.706 eV per atom, from bcc V (space group Im-3m, ferromagnetic in the lowest state that our search found in HSEsol, unlike the real metal) and O₂ molecules.", "Magnetism: undecided, since HSEsol can't rank its best parallel and opposed orders. The results here are for the one that is ferromagnetic, with a net moment of 7.00 μB per formula unit (μ₀M = 0.591 T). The moments within atomic spheres, whose radii are about 0.4 of each atom's shortest bond and so grow with it, are V1 1.49, V2 1.44, V3 0.77, V4 0.79, V5 0.86, V6 1.42, O1 −0.08, O2 −0.06, O4 −0.04, O7 −0.06 μB. r²SCAN searched the magnetic orders from 46 collinear starts, and its best with opposed spins was then relaxed in HSEsol, as were parallel spins. In HSEsol it lies 0.2 meV per V below them, which is too little to rank them. In r²SCAN itself, the best order with opposed spins lies 17.5 meV per V above parallel spins.", "HSEsol began from r²SCAN's result, and ran on a coarser k-mesh. r²SCAN makes this crystal a metal, unlike HSEsol, so it can't correct the energy for that mesh, which may leave it off by a few meV per atom.", "r²SCAN had relaxed the crystal to 9.97 Å³ per atom.", "The first relaxation, in r²SCAN, ended with no gap, so HSEsol was also started from the starting structure. That start ended within 4 meV per atom of the first, which is too near to rank them on these k-meshes. The first one's result is given.", "Band gap (HSEsol): 1.24 eV, indirect, from the zone-boundary point k = (0, 0.5, 0) to a point near k = (0.4, 0, 0.07). Both edges belong to the majority spin. The least direct gap within one spin is 1.37 eV, at a point near k = (0.45, 0.4, 0.28). Here k is in the reciprocal axes of the conventional cell. On this structure r²SCAN has no gap."]}, "run_times": {"this_calculation": ["The learned potential PET-OMat, first guess at the structure, which DFT may not use (28 atoms): 11 s on 4 vCPUs (AMD EPYC).", "r²SCAN single point, 58 runs: from 17 s (28 atoms, 72 k-points, light settings) to 9.2 min (56 atoms, 40 k-points, spin-polarised, light settings) on 4 vCPUs, summing to 1.8 h.", "r²SCAN single point, 52 runs (spin-polarised): from 7 s (28 atoms, 24 k-points) to 4.9 min (56 atoms, 189 k-points) on 16 vCPUs, summing to 41 min.", "r²SCAN single point, 4 runs (spin-polarised, light settings): from 3 s (28 atoms, 80 k-points) to 4 s (56 atoms, 36 k-points) on one H100 GPU, summing to 15 s.", "r²SCAN relaxation, 5 runs (spin-polarised): from 88 s (28 atoms, 140 k-points, 9 steps) to 3.1 min (56 atoms, 80 k-points, 8 steps) on 16 vCPUs (AMD EPYC), summing to 11 min.", "r²SCAN relaxation (28 atoms, 160 k-points, spin-polarised, 10 steps): 10 s on one H100 GPU.", "r²SCAN+U single point, 77 runs: from 13 s (28 atoms, 24 k-points, spin-polarised, light settings) to 7.2 min (56 atoms, 40 k-points, spin-polarised, light settings) on 4 vCPUs, summing to 2.6 h.", "r²SCAN+U single point, 22 runs: from 10 s (28 atoms, 60 k-points, spin-polarised, light settings) to 2.7 min (28 atoms, 378 k-points, spin-polarised) on 16 vCPUs, summing to 17 min.", "r²SCAN+U single point, 6 runs (spin-polarised): from 4 s (28 atoms, 45 k-points) to 9 s (56 atoms, 48 k-points, light settings) on one H100 GPU, summing to 29 s.", "r²SCAN+U search for the lowest filling of the orbitals, 4 runs (28 atoms, 12 k-points, spin-polarised, light settings): 24 s to 18 min each on 4 vCPUs (Intel Xeon), summing to 31 min.", "r²SCAN+U single point, 3 runs (spin-polarised, light settings): from 73 s (56 atoms, 32 k-points) to 12 min (28 atoms, 72 k-points) on 16 vCPUs (AMD EPYC), summing to 16 min.", "r²SCAN+U single point, 2 runs (28 atoms, spin-polarised, light settings): 2.4 min (60 k-points) and 2.6 min (72 k-points) on 4 vCPUs.", "r²SCAN+U single point (28 atoms, 72 k-points, spin-polarised, light settings): 47 s on one H100 GPU.", "HSEsol single point, 4 runs (28 atoms, 24 k-points, spin-polarised): 6.0 to 23 min each on 16 vCPUs, summing to 49 min.", "HSEsol single point, 4 runs (56 atoms, 12 k-points, spin-polarised): 15 to 66 min each on 32 vCPUs, summing to 2.2 h.", "PBEsol+U single point, 10 runs (spin-polarised): from 14 s to 27 s (both of those: 56 atoms, 6 k-points) on 4 vCPUs, summing to 3.4 min.", "PBEsol+U search for the lowest filling of the orbitals, 2 runs (28 atoms, 12 k-points, spin-polarised, light settings): 1.7 to 7.0 min each on 4 vCPUs.", "PBEsol+U search for the lowest filling of the orbitals (56 atoms, 6 k-points, spin-polarised, light settings): 3.4 min on 16 vCPUs (AMD EPYC).", "PBEsol+U search for the lowest filling of the orbitals (56 atoms, 6 k-points, spin-polarised, light settings): 72 s on one H100 GPU.", "PBEsol+U single point, 2 runs (spin-polarised): 30 s (28 atoms, 12 k-points) and 5.3 min (56 atoms, 6 k-points) on 4 vCPUs (AMD EPYC).", "HSEsol relaxation, 2 runs (56 atoms, 12 k-points, spin-polarised): 2.3 h (15 steps) and 3.4 h (14 steps) on 32 vCPUs.", "HSEsol relaxation, 2 runs (28 atoms, 24 k-points, spin-polarised): 80 min (15 steps) and 94 min (19 steps) on 16 vCPUs (AMD EPYC).", "r²SCAN single point with band energies, 4 runs (28 atoms, 336 k-points, spin-polarised): from 56 s (bands at 45 k-points) to 2.6 min (bands at 30 k-points) on 16 vCPUs (AMD EPYC), summing to 6.5 min.", "HSEsol single point with band energies (28 atoms, 60 k-points, bands at 11 k-points, spin-polarised): 24 min on 16 vCPUs (AMD EPYC).", "Together these used 365 vCPU-hours and 2.9 min of an H100."]}}